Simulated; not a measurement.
{"formula": "Mn4Ir7Ge6", "space_group": "Im-3m", "property": "magnetic moments under pressure", "method": {"name": "r²SCAN, from cells of slightly less and more volume with the shape and atoms relaxed, at 0 K", "program": "dft", "known_error": "In our tests of r²SCAN on three strongly magnetic metals, the net moment's fall with pressure was within 12% of the measured one in two of them, but three times too small in YFe₂, and in 29 crystals whose d ln m/d ln V was 1 or more, another meta-GGA found no magnetic order in half, and typically differed by a factor of two in the rest."}, "notes": ["The values leave out spin–orbit coupling.", "The remaining notes are on the crystal's structure and ground state.", "r²SCAN can give a metal moments that are too large, or that the real one lacks, and can choose the wrong order."], "caution": "The crystal's structure or ground state is in some doubt; see the notes after the results.", "values": {"log_moment_slope_with_log_volume": 0.33, "hydrostatic_bulk_modulus_GPa": 193}, "structure": {"cell": {"a": 8.036}, "sites": [["Mn", "8c", 0.25, 0.25, 0.25], ["Ir", "2a", 0, 0, 0], ["Ir", "12d", 0.25, 0, 0.5], ["Ge", "12e", 0.3068, 0, 0]], "relaxed_in": "r²SCAN", "starting_structure": "a calculated one from the Materials Project"}, "ground_state": {"method": "r²SCAN", "program": "dft", "energy_above_hull_meV_per_atom": 43, "magnetic_order": "ferromagnetic", "kind_of_order_is_decided_in_this_method": false}, "notes_on_the_results": {"notes": ["With 2% less and more volume (steps of 0.02 in ln V), and the shape and atoms relaxed, in the same magnetic order, the pressure changes by +4.04 and −3.66 GPa, which is a bulk modulus of 193 GPa.", "The integral of the spin density's size, which is 1.19 μB per atom, changes by −0.68% when squeezed and by +0.65% when stretched, so d ln m/d ln V is 0.33. The net moment changes by −0.073 and +0.065 μB per formula unit.", "The remaining notes are on the crystal's structure and ground state.", "The magnetic order is undecided, since the lowest states are too close to rank with confidence."]}, "run_times": {"this_property": ["r²SCAN relaxation in a fixed cell, 3 runs (17 atoms, 7×7×7 k-mesh, spin-polarised): from 17 s (2 steps) to 24 s (3 steps) on 16 vCPUs (AMD EPYC), summing to 59 s."]}}